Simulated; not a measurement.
{"formula": "Na2CrSnBr6", "space_group": "P1", "property": "orbital make-up of the electronic states", "method": {"name": "r²SCAN+U+rVV10 (U = 1 eV on Cr), with Löwdin's projections of the states", "program": "our DFT code", "known_error": "In our tests on eleven compounds of Cr to Ni, VASP's U, which acts on other orbitals than our DFT code's, gave the d states 1 to 9 points more of the valence edge, in one made the lowest empty state another band's, and moved the d states' centre up by up to 0.4 eV and the anion's p down by up to 0.6 in the five where those were compared, while another choice of orbitals often changes a share by 10 to 60% of itself."}, "notes": ["Our DFT code projects the states on free atoms' orbitals, made orthogonal by Löwdin's method, and our own script averages over energy, so counts and shares are approximate.", "A shell's centre is the mean energy of the middle 80% of its filled states, over all its element's atoms, and its marks are the means around their 10% and 90% points. Its count includes its share of the bonds, so a formally empty shell has one too.", "Energies are from the valence-band top, and states are counted down to −17 eV. A shell may have gaps between its marks, so its centre is a mean and needn't be a level. Weight in a distant band can pull a mark far out, and the centre too.", "The U lowers the filled states of the shell that it acts on and raises the empty ones, so these figures depend on its size.", "The shares of the highest filled and the lowest empty state are means over any states that are degenerate with them. Those within 0.3 eV can differ, since a flatter band nearby can outweigh that state.", "The rest of the states lies in shells that aren't named, such as most elements' outer s, or in no orbital, as between the atoms. Most metals' empty p shells aren't projected on, so their neighbours' counts and shares take in part of that weight.", "These states are calculated without spin–orbit coupling, which would split Br 4p and Sn 5p.", "The remaining notes are on the crystal's structure and ground state.", "In our tests on five chlorides and bromides, the gap in r²SCAN with a U was up to 1.5 eV too narrow.", "r²SCAN+U+rVV10 can choose the wrong magnetic order, or give one to a crystal that really has none.", "With a U, an order of the d orbitals can distort a crystal far more than it really does."], "caution": "The crystal's structure or ground state is in some doubt; see the notes after the results.", "structure": {"cell": {"a": 7.059, "b": 7.149, "c": 7.578, "alpha": 62.68, "beta": 89.89, "gamma": 62.63}, "sites": [["Na", "1a", 0, 0, 0], ["Na", "1a", 0.4963, 0.004, 0.4775], ["Cr", "1a", 0.695, 0.6065, 0.062], ["Sn", "1a", 0.1941, 0.601, 0.5744], ["Br", "1a", 0.072, 0.1282, 0.2929], ["Br", "1a", 0.3023, 0.1044, 0.791], ["Br", "1a", 0.4355, 0.4946, 0.2707], ["Br", "1a", 0.602, 0.4872, 0.8123], ["Br", "1a", 0.7835, 0.7593, 0.2821], ["Br", "1a", 0.8998, 0.7794, 0.8085]], "relaxed_in": "r²SCAN+U+rVV10 (U = 1 eV on Cr)", "starting_structure": "a calculated one from the Alexandria database"}, "values": {"filled_shells": {"Cr 3d": {"electrons_per_atom": 4.6, "centre_eV": -2.08, "lower_mark_eV": -4.1, "upper_mark_eV": -0.5}, "Sn 5s": {"electrons_per_atom": 1.9, "centre_eV": -5.74, "lower_mark_eV": -7.8, "upper_mark_eV": -1.0}, "Sn 5p": {"electrons_per_atom": 1.4, "centre_eV": null, "lower_mark_eV": null, "upper_mark_eV": -2.6}, "Br 4p": {"electrons_per_atom": 5.5, "centre_eV": -3.04, "lower_mark_eV": -4.5, "upper_mark_eV": -1.8}}, "shares_within_0.3_eV_of_the_valence_band_top_percent": {"Cr 3d": 54, "Br 4p": 35, "Sn 5s": 4, "Sn 5p": 3, "the rest": 4}, "shares_within_0.3_eV_of_the_conduction_band_bottom_percent": {"Cr 3d": 64, "Br 4p": 22, "Sn 5p": 7, "Sn 5s": 1, "the rest": 6}, "shares_of_the_highest_filled_state_percent": {"Cr 3d": 48, "Br 4p": 39, "Sn 5s": 7, "Sn 5p": 2, "the rest": 4}, "shares_of_the_lowest_empty_state_percent": {"Cr 3d": 66, "Br 4p": 19, "Sn 5p": 8, "the rest": 7}}, "ground_state": {"method": "r²SCAN+U+rVV10", "program": "our DFT code", "energy_above_hull_meV_per_atom": 55, "magnetic_order": "antiferromagnetic", "kind_of_order_is_decided_in_this_method": false}, "notes_on_the_results": {"notes": ["Part of Sn 5p lies far down, among the s bands, which pull its lower mark down to −14.8 eV, and can pull its centre too, which comes out at −5.06 eV, so neither is given as a value.", "The remaining notes are on the crystal's structure and ground state.", "The crystal's relaxation began in space group R3 with 10 atoms in the primitive cell, and didn't keep that symmetry.", "The magnetic order is undecided, since the lowest states are too close to rank with confidence. The spins lie 7.1 Å or more apart and hardly couple, so they would be paramagnetic at all but the lowest temperatures.", "The gap depends on the order: in r²SCAN+U+rVV10 and on the same k-points, another state, with a net moment of 4.0 μB per formula unit, has a gap that is 0.43 eV narrower.", "The electrons with a U may settle in several states, and this is the lowest that a search found in this cell."]}, "run_times": {"this_property": ["Our DFT code, r²SCAN+U+rVV10 single point with density of states (20 atoms, 75 k-points, 405-point k-mesh for the density of states, spin-polarised): 5.9 min on 16 vCPUs (Intel Xeon)."]}}